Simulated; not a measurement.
{"material": "amorphous SiO₂/largely crystalline HfO₂ with an oxide layer of 75% U and 25% B", "family": "dipole layers between amorphous silica and largely crystalline hafnia", "design": {"dopant": "U", "codopant": "B", "share": 25}, "added_cations_1e14_per_cm2": {"B": 1.81, "U": 5.44}, "method": "Learned potentials made this structure. NEP89 quenched the two films, and PET-MAD relaxed them, and then, with every mass set to 25 u, melted the middle of the stack at 5000 K, held it at 3200 K for 4.5 ps, cooled it to 1400 K in 9 ps and then to 100 K, and relaxed it. r²SCAN at 500 eV (PAW, Γ point, dipole correction) then relaxed it for up to 12 steps, towards 0.12 eV/Å. Atoms tagged 0 stayed where the potentials put them, and those tagged 2 moved as one body. The undoped stacks' and crystalline oxides' values were calculated beforehand in the DFT code, with the same PAW files. A threshold shift is the vacuum step of a blank, which is the same stack with a layer of HfO₂, less this stack's.", "check_against_measurements": "This method missed its check: for six elements, differences between mean shifts were 0.32 V off, where 0.25 was allowed and predicting no change gives 0.44. That supports a large change's direction, and not its size. The other quantities are unchecked. No measured shift was compared for B. No measured shift was compared for U.", "limits": "There is no silicon channel, gate metal or fixed charge, and the layer was put at the interface by hand. The potentials have no explicit long-range electrostatics. PET-MAD's energies favour large dipoles more than r²SCAN's do, so it probably exaggerates differences between layers. The slab's free faces can set its gap. The melt's height is fixed by an assumed volume for each oxide, which the added thickness mostly repeats.", "note": "This is one small glass. Its step scatters from glass to glass by 0.6 to 1.2 V, depending on the layer, so only the mean of many is a prediction. A state's shares are as the DFT code divides it among the atoms, and another division would give other shares.", "zero_of_the_shifts": "The blank only adds HfO₂ to HfO₂, which should shift nothing, yet its vacuum step lies 0.26 ± 0.05 V from that of the stack with no layer, for an unknown cause. So the zero of these shifts is unsure by about that much, and those from the blank were mostly more negative than the measured ones.", "threshold_shift_of_all_cells_V": {"mean": -0.336, "standard_error": 0.064, "cells": 117, "mean_from_the_stack_with_no_layer": -0.076}, "r2SCAN": {"vacuum_step_hafnia_less_silica_eV": -1.165, "slab_gap_eV": 1.521, "highest_filled_state_shares": {"O": 0.95, "Si": 0.0, "Hf": 0.05, "B": 0.0, "U": 0.0}, "lowest_empty_state_shares": {"O": 0.11, "Si": 0.0, "Hf": 0.0, "B": 0.0, "U": 0.88}, "threshold_shift_V": -0.462, "largest_force_left_eV_per_angstrom": 0.117, "dopants": {"B": {"effective_coordination_number": 2.97, "oxygen_bond_angstrom": 1.37, "share_of_its_oxygens_on_Si": 0.33, "share_of_its_oxygens_on_Hf": 0.5}, "U": {"effective_coordination_number": 4.07, "oxygen_bond_angstrom": 1.978, "share_of_its_oxygens_on_Si": 0.46, "share_of_its_oxygens_on_Hf": 0.19}}, "Si_O_Si_bridges": 40, "oxygens_on_one_Si": 17, "O_O_bonds": 0}, "structure_from_the_learned_potentials": {"cell_angstrom": [10.5, 10.5, 30.0], "elements": "O O O Si O Si Si Si O O O O O O Si O Si Si O O O O O O Si O Si O O Si Si Si O Si O O O Si Si O O O O O O O O Si O O O Si O Si O O O O O O Si O Si O Si O Si O Si O Si O O O O O O O Hf O O O O O O Hf Hf Hf O Hf O Hf O O Hf O O O O O O O O O O Hf O O Hf O O O O Hf O Hf Hf O O O O Hf O Hf O O Hf O O O Hf Hf O O Hf Hf Hf Hf O Hf Hf O O Hf O O O O O B O O U O U O O U O U U O O O O U O O O B O O O", "tags": "10100011111111100111100011000101010111110011101110101110000000100111000011211211212212221111122212121121122211221111222221211221111121222221222111111111111111111111111111111", "positions_angstrom": [[0.76, 2.407, 19.084], [4.009, 0.845, 5.804], [1.718, 3.595, 15.776], [4.506, 9.771, 5.919], [3.148, 3.468, 6.271], [2.521, 4.906, 6.868], [3.031, 5.164, 9.854], [9.015, 2.979, 9.299], [5.349, 10.442, 12.671], [4.062, 6.248, 10.477], [3.339, 1.92, 12.507], [3.251, 4.492, 13.5], [1.401, 5.296, 10.128], [9.436, 5.061, 11.376], [6.268, 1.538, 17.27], [4.399, 2.02, 8.164], [7.486, 9.611, 6.11], [4.564, 0.942, 9.482], [5.757, 2.805, 16.424], [3.146, 0.207, 9.888], [5.635, 8.02, 11.486], [7.993, 0.663, 5.969], [10.472, 0.589, 6.354], [8.596, 8.468, 5.696], [6.048, 8.945, 12.756], [6.827, 5.803, 10.55], [9.773, 7.464, 6.252], [3.448, 8.718, 5.208], [9.188, 4.302, 8.381], [2.81, 3.487, 12.259], [3.411, 1.947, 6.866], [0.34, 4.304, 10.942], [0.634, 7.739, 5.362], [2.525, 4.906, 15.05], [2.069, 1.305, 7.525], [3.614, 1.738, 14.94], [0.826, 10.485, 11.29], [7.802, 4.703, 11.282], [2.167, 9.71, 10.768], [7.808, 3.342, 10.342], [2.666, 6.396, 6.16], [0.243, 10.16, 8.749], [9.517, 8.498, 10.383], [10.422, 2.97, 10.106], [4.552, 7.585, 16.698], [9.349, 5.873, 6.179], [5.678, 10.22, 9.522], [4.961, 1.469, 12.294], [1.621, 8.412, 9.88], [8.902, 1.745, 8.247], [5.164, 1.802, 10.732], [9.834, 4.478, 6.893], [1.901, 0.744, 16.517], [5.793, 7.566, 15.603], [8.689, 0.703, 11.566], [1.863, 9.152, 7.048], [10.144, 7.732, 7.829], [6.03, 9.548, 5.337], [9.42, 3.087, 6.088], [0.948, 4.583, 7.042], [9.185, 1.55, 6.647], [3.348, 5.159, 8.225], [5.576, 6.832, 10.394], [7.209, 9.273, 7.673], [2.166, 7.961, 5.934], [2.66, 6.362, 15.918], [0.089, 8.591, 9.198], [4.016, 4.326, 15.75], [1.078, 0.036, 7.409], [4.611, 9.432, 7.517], [5.838, 8.989, 8.471], [5.655, 7.423, 8.86], [9.817, 3.056, 13.744], [8.592, 9.513, 18.987], [1.735, 4.227, 24.74], [7.815, 3.695, 15.305], [8.719, 5.612, 19.569], [4.174, 0.718, 24.79], [9.895, 7.634, 19.419], [0.613, 0.749, 21.127], [1.77, 2.481, 22.783], [0.716, 6.003, 19.137], [1.734, 0.727, 24.736], [6.987, 7.722, 24.741], [6.917, 8.305, 16.443], [5.612, 4.222, 23.267], [0.364, 4.224, 23.264], [8.28, 5.97, 24.364], [3.402, 2.365, 18.637], [9.934, 0.738, 19.472], [5.889, 9.461, 19.174], [2.06, 2.56, 20.643], [3.345, 9.5, 19.073], [4.177, 4.22, 24.791], [5.612, 0.72, 23.268], [9.425, 0.723, 24.792], [0.984, 5.527, 14.539], [1.772, 9.472, 22.782], [5.942, 6.32, 19.026], [9.428, 4.222, 24.79], [3.63, 9.504, 14.821], [0.644, 7.669, 21.144], [9.743, 2.475, 22.974], [3.074, 4.263, 20.615], [5.741, 2.443, 13.348], [8.278, 9.47, 24.366], [9.748, 9.475, 22.977], [4.495, 2.47, 22.977], [7.26, 9.439, 20.658], [3.122, 0.813, 20.818], [7.022, 5.973, 22.781], [9.746, 5.973, 22.971], [3.198, 6.62, 18.286], [4.637, 7.776, 19.267], [3.193, 7.613, 20.754], [10.101, 4.221, 19.212], [8.277, 2.472, 24.367], [4.497, 9.469, 22.974], [7.023, 9.467, 22.783], [6.987, 4.224, 24.737], [1.736, 7.721, 24.734], [7.166, 2.344, 20.657], [1.773, 5.969, 22.778], [8.404, 9.457, 16.935], [7.128, 4.611, 12.772], [4.497, 5.97, 22.974], [0.361, 0.726, 23.267], [8.406, 0.646, 20.877], [9.71, 7.734, 17.311], [6.351, 4.169, 21.067], [2.048, 5.948, 20.648], [4.572, 0.563, 19.398], [9.428, 7.72, 24.787], [9.104, 6.168, 14.942], [0.364, 7.721, 23.262], [5.615, 7.72, 23.267], [3.028, 5.969, 24.363], [3.027, 2.472, 24.366], [4.177, 7.719, 24.791], [7.041, 6.059, 20.589], [3.028, 9.469, 24.365], [7.02, 2.471, 22.784], [6.984, 0.721, 24.737], [2.031, 9.43, 20.662], [4.859, 0.667, 17.273], [9.175, 9.088, 15.106], [0.221, 8.406, 13.168], [3.409, 3.866, 10.791], [1.103, 9.185, 15.916], [0.86, 10.372, 16.647], [6.248, 1.906, 18.88], [8.376, 7.754, 20.786], [2.297, 10.36, 14.075], [5.824, 0.737, 21.117], [6.035, 4.096, 14.55], [0.527, 4.188, 21.093], [7.658, 9.029, 12.786], [10.395, 7.514, 15.211], [6.117, 5.974, 15.291], [9.566, 9.764, 12.187], [3.404, 2.315, 16.666], [5.83, 7.776, 21.148], [1.214, 3.68, 12.17], [5.596, 8.185, 14.123], [0.562, 9.413, 19.34], [9.953, 3.917, 15.272], [9.94, 4.398, 17.102], [0.713, 0.696, 13.837], [10.198, 0.214, 17.257], [3.437, 6.786, 16.97], [2.863, 9.374, 12.204], [8.771, 2.703, 19.501], [7.579, 0.798, 16.804]]}, "structure_after_r2SCAN": {"cell_angstrom": [10.5, 10.5, 30.0], "elements": "O O O Si O Si Si Si O O O O O O Si O Si Si O O O O O O Si O Si O O Si Si Si O Si O O O Si Si O O O O O O O O Si O O O Si O Si O O O O O O Si O Si O Si O Si O Si O Si O O O O O O O Hf O O O O O O Hf Hf Hf O Hf O Hf O O Hf O O O O O O O O O O Hf O O Hf O O O O Hf O Hf Hf O O O O Hf O Hf O O Hf O O O Hf Hf O O Hf Hf Hf Hf O Hf Hf O O Hf O O O O O B O O U O U O O U O U U O O O O U O O O B O O O", "tags": "10100011111111100111100011000101010111110011101110101110000000100111000011211211212212221111122212121121122211221111222221211221111121222221222111111111111111111111111111111", "positions_angstrom": [[1.085, 2.043, 18.744], [4.009, 0.845, 5.804], [1.943, 3.205, 15.458], [4.506, 9.771, 5.919], [3.148, 3.468, 6.271], [2.521, 4.906, 6.868], [3.068, 5.122, 9.835], [9.058, 2.968, 9.284], [5.377, 10.348, 12.614], [4.136, 6.142, 10.492], [3.368, 1.788, 12.374], [3.448, 4.318, 13.339], [1.451, 5.288, 10.143], [9.503, 5.033, 11.337], [6.492, 1.137, 16.905], [4.399, 2.02, 8.164], [7.486, 9.611, 6.11], [4.59, 0.924, 9.429], [5.917, 2.394, 16.076], [3.166, 0.183, 9.776], [5.703, 7.907, 11.493], [7.993, 0.663, 5.969], [10.472, 0.589, 6.354], [8.596, 8.468, 5.696], [6.124, 8.889, 12.694], [6.902, 5.76, 10.493], [9.773, 7.464, 6.252], [3.448, 8.718, 5.208], [9.188, 4.302, 8.381], [2.886, 3.352, 12.124], [3.411, 1.947, 6.866], [0.405, 4.265, 10.917], [0.634, 7.739, 5.362], [2.723, 4.591, 14.886], [2.069, 1.305, 7.525], [3.75, 1.222, 14.707], [1.037, 10.317, 11.395], [7.874, 4.666, 11.229], [2.3, 9.584, 10.625], [7.862, 3.285, 10.341], [2.666, 6.396, 6.16], [0.243, 10.16, 8.749], [9.645, 8.466, 10.429], [10.484, 2.948, 10.057], [4.669, 7.332, 16.571], [9.349, 5.873, 6.179], [5.701, 10.198, 9.53], [4.988, 1.36, 12.21], [1.689, 8.349, 9.72], [8.902, 1.745, 8.247], [5.216, 1.763, 10.674], [9.834, 4.478, 6.893], [2.142, 0.365, 16.491], [5.935, 7.386, 15.507], [8.954, 0.677, 11.702], [1.863, 9.152, 7.048], [10.144, 7.732, 7.829], [6.03, 9.548, 5.337], [9.42, 3.087, 6.088], [0.948, 4.583, 7.042], [9.185, 1.55, 6.647], [3.348, 5.159, 8.225], [5.627, 6.766, 10.365], [7.209, 9.273, 7.673], [2.166, 7.961, 5.934], [2.824, 6.008, 15.806], [0.137, 8.576, 9.157], [4.216, 4.002, 15.582], [1.078, 0.036, 7.409], [4.611, 9.432, 7.517], [5.838, 8.989, 8.471], [5.655, 7.423, 8.86], [9.7, 2.964, 13.394], [8.899, 9.146, 18.667], [2.106, 3.834, 24.391], [7.936, 3.596, 15.237], [9.037, 5.221, 19.226], [4.545, 0.324, 24.441], [10.22, 7.248, 19.113], [0.964, 0.352, 20.774], [2.141, 2.087, 22.434], [1.017, 5.625, 18.779], [2.105, 0.333, 24.387], [7.357, 7.328, 24.392], [7.104, 7.947, 16.416], [5.982, 3.828, 22.918], [0.734, 3.83, 22.915], [8.65, 5.577, 24.015], [3.719, 1.963, 18.375], [10.25, 0.386, 19.164], [6.214, 9.084, 18.859], [2.412, 2.184, 20.303], [3.673, 9.097, 18.769], [4.547, 3.826, 24.442], [5.982, 0.326, 22.919], [9.795, 0.329, 24.443], [1.181, 5.207, 14.354], [2.143, 9.078, 22.433], [6.256, 5.923, 18.687], [9.798, 3.828, 24.441], [3.521, 8.916, 14.447], [0.989, 7.288, 20.776], [10.114, 2.081, 22.625], [3.421, 3.884, 20.295], [5.83, 2.328, 13.199], [8.649, 9.076, 24.017], [10.119, 9.082, 22.628], [4.866, 2.076, 22.628], [7.599, 9.059, 20.331], [3.46, 0.423, 20.505], [7.392, 5.579, 22.432], [10.117, 5.579, 22.622], [3.495, 6.132, 18.15], [4.987, 7.399, 19.009], [3.54, 7.252, 20.496], [10.435, 3.842, 18.9], [8.648, 2.078, 24.018], [4.867, 9.075, 22.625], [7.393, 9.073, 22.434], [7.357, 3.83, 24.388], [2.107, 7.327, 24.385], [7.489, 1.956, 20.305], [2.143, 5.575, 22.429], [8.619, 9.129, 16.65], [7.201, 4.531, 12.709], [4.867, 5.576, 22.625], [0.731, 0.332, 22.918], [8.74, 0.27, 20.557], [9.97, 7.361, 16.972], [6.691, 3.773, 20.716], [2.416, 5.578, 20.262], [4.888, 0.164, 19.089], [9.799, 7.326, 24.438], [9.339, 5.832, 14.68], [0.734, 7.328, 22.913], [5.985, 7.326, 22.918], [3.398, 5.576, 24.014], [3.397, 2.078, 24.016], [4.547, 7.326, 24.442], [7.374, 5.654, 20.237], [3.398, 9.075, 24.016], [7.391, 2.077, 22.435], [7.354, 0.327, 24.388], [2.347, 9.051, 20.32], [5.093, 0.257, 16.945], [9.303, 8.689, 14.788], [0.629, 8.205, 13.144], [3.426, 3.744, 10.645], [1.272, 8.889, 15.723], [1.056, 10.047, 16.468], [6.581, 1.49, 18.503], [8.714, 7.366, 20.454], [2.302, 9.976, 13.76], [6.168, 0.357, 20.768], [6.154, 3.91, 14.446], [0.876, 3.806, 20.738], [7.729, 9.038, 12.586], [10.666, 7.174, 14.989], [6.17, 5.833, 15.049], [9.685, 9.634, 12.237], [3.583, 1.893, 16.41], [6.186, 7.387, 20.802], [1.294, 3.598, 12.12], [5.831, 8.208, 14.13], [0.887, 9.032, 18.959], [10.099, 3.638, 14.967], [10.238, 4.042, 16.784], [0.715, 0.444, 13.87], [10.367, -0.059, 16.974], [3.629, 6.416, 16.841], [3.119, 9.105, 11.926], [9.094, 2.323, 19.167], [7.763, 0.411, 16.324]]}, "run_times": ["melt and quench of 2 cells with the learned potential PET-MAD, 64 runs (173 atoms): 2,401 to 6,276 s each on 4 vCPUs (AMD EPYC, Intel Xeon).", "r²SCAN relaxation, 126 runs (173 atoms): 574 to 7,458 s each on 16 vCPUs (AMD EPYC, Intel Xeon).", "HSE06 single point, 4 runs (173 atoms): 693 to 2,666 s each on 16 vCPUs (AMD EPYC, Intel Xeon)."]}